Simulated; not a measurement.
{"formula": "Cs4K3Au3O2", "space_group": "Immm", "property": "Mössbauer parameters", "of": {"nucleus": "197Au"}, "method": {"name": "r²SCAN", "program": "dft", "known_error": "Those of linear gold(I) were 11 to 38% too small, and those of square-planar gold(III) up to 1.9 mm/s off, most of all where the measured one is near zero."}, "notes": ["Spin–orbit coupling is left out, which can move the gradients at and beside Au. In our tests it moved some heavy elements' by next to nothing, and Bi's in Bi₂Se₃ by over half.", "Where the asymmetry is near 1, the signs and Vzz's axis say little.", "The line was fitted to shifts from −1.47 to +2.45 mm/s, so one outside that range may be further off.", "The remaining notes are on the crystal's structure and ground state.", "In an intermetallic compound, boride, carbide or silicide of a transition metal, the gap in r²SCAN can be too wide as well as too narrow."], "values": {"sites": {"Au1": {"isomer_shift_mm_per_s": null, "quadrupole_splitting_mm_per_s": 0.08, "Vzz_1e21_V_per_m2": 0.7, "asymmetry": 0.69, "Vzz_axis": "along a"}, "Au2": {"isomer_shift_mm_per_s": null, "quadrupole_splitting_mm_per_s": -0.23, "Vzz_1e21_V_per_m2": -1.96, "asymmetry": 0.81, "Vzz_axis": "along c (towards a neighbouring Cs)"}}}, "structure": {"cell": {"a": 5.283, "b": 5.781, "c": 28.508}, "sites": [["Cs", "4i", 0, 0, 0.1901], ["Cs", "4j", 0.5, 0, 0.4102], ["K", "2a", 0, 0, 0], ["K", "4j", 0.5, 0, 0.0934], ["Au", "2c", 0.5, 0.5, 0], ["Au", "4i", 0, 0, 0.3218], ["O", "4i", 0, 0, 0.0931]], "relaxed_in": "r²SCAN", "starting_structure": "a calculated one from the Alexandria database"}, "ground_state": {"method": "r²SCAN", "program": "dft", "energy_above_hull_meV_per_atom": 47, "magnetic_order": "none"}, "notes_on_the_results": {"notes": ["The parameters are for atoms at rest. Velocities are for the γ ray of 77.3 keV. The splitting has the sign of eQVzz, for the ground level's tabulated quadrupole moment Q of +547 mb (Stone, IAEA, INDC(NDS)-0833, 2021). A site's number counts its element's sites in the structure's order.", "At Au1 the isomer shift comes out as +7.95 mm/s.", "At Au2 the isomer shift comes out as +8.12 mm/s.", "By Löwdin's projections in the DFT code, Au1's d orbitals hold 9.89 electrons, and dxy + dx²−y² − (dxz + dyz)/2 − dz² is +0.01, with z along the axis of Vzz; Au2's d orbitals hold 9.86 electrons, and dxy + dx²−y² − (dxz + dyz)/2 − dz² is 0.00, with z along the axis of Vzz. These counts move charge from anions to cations, so they compare only between sites with like neighbours, and to about 0.03 electron. A positive imbalance makes Vzz more positive, but uneven p orbitals, which aren't counted, often outweigh it.", "The isomer shift is against a source in Pt, from the density at the nucleus by a straight line that is fitted to the measured shifts of 12 sites. It misses those by nearly a fifth of their range, so the shift isn't given as a value.", "The remaining notes are on the crystal's structure and ground state.", "The crystal's relaxation began in space group Imm2 with 12 atoms in the primitive cell, and ended within 0.03 Å of the higher symmetry of space group Immm."]}, "run_times": {"this_property": ["r²SCAN single point with electric field gradients (12 atoms, 96 k-points): 44 s on 4 vCPUs (Intel Xeon).", "r²SCAN single point (12 atoms, 96 k-points): 65 s on 4 vCPUs (Intel Xeon).", "Together these used 7.3 vCPU-minutes."]}}